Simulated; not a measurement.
{"formula": "BaYAgTe2Se", "space_group": "Cmcm", "property": "spin–orbit splittings at the band edges", "method": {"name": "r²SCAN with spin–orbit coupling", "program": "dft", "known_error": "In our tests on 11 semiconductors with no atom heavier than tellurium, r²SCAN's split-off energies were typically 5% under the measured ones (in Carrier and Wei, arXiv:cond-mat/0403409), while its gaps are usually too narrow, and its spin splittings have had only one test against measurement (Sakano et al., arXiv:1205.3005)."}, "notes": ["The bands, and so the gap, were made self-consistent with spin–orbit coupling, with no atom moved.", "The crystal has an inversion, which with time reversal keeps every level twofold, so no band's spins are split.", "Coordinates of k are in the reciprocal axes of the conventional cell.", "The remaining notes are on the crystal's structure and ground state.", "r²SCAN+rVV10 puts Cu's and Ag's filled d levels too high, so such a compound's gap is typically 0.6 to 1.1 eV too narrow, and can close.", "With spin–orbit coupling a gap in r²SCAN+rVV10 is usually too narrow, so it needn't be nearer the real one than the gap without."], "structure": {"cell": {"a": 4.451, "b": 14.774, "c": 10.949}, "sites": [["Ag", "4c", 0, 0.4733, 0.25], ["Ba", "4c", 0, 0.7381, 0.25], ["Y", "4a", 0, 0, 0], ["Te", "8f", 0, 0.3583, 0.0508], ["Se", "4c", 0, 0.0732, 0.25]], "relaxed_in": "r²SCAN+rVV10", "starting_structure": "a calculated one from the Open Quantum Materials Database"}, "values": {"r²SCAN_gap_without_the_coupling_eV": 1.17, "r²SCAN_gap_with_the_coupling_eV": 1.0, "valence_top_at": "Γ", "conduction_bottom_at": "zone-boundary point k = (0, 1, 0)", "valence_spin_splitting_meV": 0, "valence_spin_splitting_coefficient_α_eV_Å": 0, "conduction_spin_splitting_meV": 0, "conduction_spin_splitting_coefficient_α_eV_Å": 0}, "ground_state": {"method": "r²SCAN+rVV10", "program": "dft", "energy_above_hull_meV_per_atom": 8, "magnetic_order": "none"}, "notes_on_the_results": {"notes": ["Without the coupling, the valence edge at Γ has three levels within 138 meV. With it, the second pair of levels there lies 90 meV lower than the first, and the third 450 meV lower. The closest fit to one threefold level has a split-off energy of 392 meV. That doesn't count as a value, since without the coupling another level lies 441 meV lower, and the coupling here may be strong enough to mingle the two.", "Without the coupling, the conduction edge isn't a threefold level that lies clear of the other bands, so it gets no split-off energy."]}, "run_times": {"this_property": ["r²SCAN single point, 2 runs (12 atoms): 11 s (45 k-points) and 21 s (120 k-points) on 4 vCPUs (AMD EPYC).", "r²SCAN single point with band energies (12 atoms, 45 k-points, bands at 62 k-points): 14 s on 16 vCPUs (AMD EPYC).", "r²SCAN single point with band energies, 3 runs (12 atoms, 45 k-points): from 12 s (bands at 7 k-points) to 16 s (bands at 24 k-points) on 4 vCPUs (AMD EPYC), summing to 42 s.", "r²SCAN+SOC single point with band energies (12 atoms, 45 k-points, with a search for the band edges over many further k-points): 29 s on 16 vCPUs (AMD EPYC).", "Together these used 16 vCPU-minutes."]}}